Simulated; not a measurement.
{"formula": "Ca2P2S6", "space_group": "C2/m", "property": "orbital make-up of the electronic states", "method": {"name": "r²SCAN+rVV10, with Löwdin's projections of the states", "program": "our DFT code", "known_error": "In our tests on 61 crystals, our DFT code and VASP agreed within 0.05 eV on a centre and 1 point on a share nine times in ten, but another choice of orbitals often changes a share by 10 to 60% of itself, and typically moves a centre by 0.1 eV, or by 0.3 for an early metal's d and 0.7 for a metal's p."}, "notes": ["Our DFT code projects the states on free atoms' orbitals, made orthogonal by Löwdin's method, and our own script averages over energy, so counts and shares are approximate.", "A shell's centre is the mean energy of the middle 80% of its filled states, over all its element's atoms, and its marks are the means around their 10% and 90% points. Its count includes its share of the bonds, so a formally empty shell has one too.", "Energies are from the valence-band top, and states are counted down to −17 eV. A shell may have gaps between its marks, so its centre is a mean and needn't be a level. Weight in a distant band can pull a mark far out, and the centre too.", "The shares of the highest filled and the lowest empty state are means over any states that are degenerate with them. Those within 0.3 eV can differ, since a flatter band nearby can outweigh that state.", "The rest of the states lies in shells that aren't named, such as most elements' outer s, or in no orbital, as between the atoms. Most metals' empty p shells aren't projected on, so their neighbours' counts and shares take in part of that weight.", "The empty d shell of Ca is projected on for the shares, and not for the counts.", "The d shell of Ca is wide enough to take in part of the neighbours' states, so its weight in the filled states can be too high.", "The remaining notes are on the crystal's structure and ground state.", "The gap in r²SCAN+rVV10 is typically 20 to 30% too narrow, by our tests."], "caution": "The crystal's structure or ground state is in some doubt; see the notes after the results.", "values": {"filled_shells": {"P 3p": {"electrons_per_atom": 2.9, "centre_eV": null, "lower_mark_eV": null, "upper_mark_eV": -2.8}, "S 3p": {"electrons_per_atom": 4.8, "centre_eV": -1.7, "lower_mark_eV": -5.0, "upper_mark_eV": -0.3}}, "shares_within_0.3_eV_of_the_valence_band_top_percent": {"S 3p": 88, "Ca 3d": 5, "P 3p": 2, "the rest": 4}, "shares_within_0.3_eV_of_the_conduction_band_bottom_percent": {"Ca 3d": 51, "S 3p": 17, "P 3p": 13, "the rest": 20}, "shares_of_the_highest_filled_state_percent": {"S 3p": 95, "Ca 3d": 4, "the rest": 1}, "shares_of_the_lowest_empty_state_percent": {"Ca 3d": 51, "S 3p": 17, "P 3p": 12, "the rest": 21}}, "structure": {"cell": {"a": 6.519, "b": 11.297, "c": 6.905, "beta": 107.71}, "sites": [["Ca", "4g", 0, 0.1672, 0], ["P", "4i", 0.4458, 0, 0.8314], ["S", "4i", 0.2813, 0, 0.2529], ["S", "8j", 0.2317, 0.3505, 0.2567]], "relaxed_in": "r²SCAN+rVV10", "starting_structure": "a calculated one from the Open Quantum Materials Database"}, "ground_state": {"method": "r²SCAN+rVV10", "program": "our DFT code", "energy_above_hull_meV_per_atom": 78, "magnetic_order": "none"}, "notes_on_the_results": {"notes": ["Part of P 3p lies far down, among the s bands, which pull its lower mark down to −12.4 eV, and can pull its centre too, which comes out at −6.74 eV, so neither is given as a value.", "The remaining notes are on the crystal's structure and ground state.", "The crystal lies 78 meV per atom above another structure of this formula, one from the Materials Project in space group P2_1/c."]}, "run_times": {"this_property": ["Our DFT code, r²SCAN+rVV10 single point with density of states, 2 runs (10 atoms, 100 k-points, 900-point k-mesh for the density of states): 21 to 26 s each on 16 vCPUs (AMD EPYC).", "Of these, the runs added for the analysis of the shells (methods run: r²SCAN+rVV10) used 6.9 vCPU-minutes.", "Of these, the runs added for the analysis of the band edges (methods run: r²SCAN+rVV10) used 5.6 vCPU-minutes.", "A calculation may also rest on runs that weren't added for it."]}}